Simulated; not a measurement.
{"formula": "Ba2GeAsP", "space_group": "P2_1/m", "property": "relaxed structure and formation energy", "method": {"name": "r²SCAN+rVV10", "program": "dft"}, "notes": ["A learned potential took the relaxation's first steps, and DFT finished it. No distortion of lower symmetry was looked for, except any that an order of spins or orbitals brings, so the crystal may be unstable against one.", "The hull is built from a list of measured and predicted phases of these elements, in the same method. Most of those were relaxed by a learned potential and then loosely by DFT, which in a few left the potential's cell as it was.", "The states at the Fermi level are averaged over about 0.1 eV.", "A label such as Ba1 counts that element's sites, in the structure's order.", "Our list of phases has no other structure of this formula, so none was compared."], "values": {"formation_energy_eV_per_atom": -0.996, "energy_above_hull_meV_per_atom": 95, "cohesive_energy_eV_per_atom": 4.02, "band_gap_eV": 0.0, "states_at_fermi_level_per_eV_per_atom": 0.31, "unenhanced_sommerfeld_coefficient_mJ_per_K2_per_mol_of_atoms": 0.72, "density_g_per_cm3": 4.92, "volume_Å3_per_atom": 30.59, "magnetic_order": "none", "dimensions_of_bonding": 3, "is_polar": false, "nearest_neighbours_Å": {"Ge–As": 2.42, "Ge–P": 2.47, "Ba–P": 3.2, "Ba–Ge": 3.31}, "neighbours": {"Ba1": "3 Ge (1 at 3.31 and 2 at 3.36 Å), 3 P (1 at 3.35 and 2 at 3.56 Å) and 3 As (2 at 3.40 and 1 at 3.41 Å) [BaP₃As₃ octahedron, angles 75 to 100°]", "Ba2": "3 P (1 at 3.20 and 2 at 3.44 Å) and 3 As (2 at 3.32 and 1 at 3.47 Å) [BaP₃As₃ octahedron, angles 78 to 100°]", "Ge": "1 As at 2.42 Å, 2 P at 2.47 Å and 3 Ba (1 at 3.31 and 2 at 3.36 Å)", "As": "1 Ge at 2.42 Å and 6 Ba at 3.32 to 3.47 Å", "P": "2 Ge at 2.47 Å (130° apart) and 6 Ba at 3.20 to 3.56 Å"}, "lowest_mixture_of_other_formulas": [{"formula": "Ba2GeAs2", "space_group": "P2_1/c", "share_of_atoms": 0.5, "formation_energy_eV_per_atom": -1.112, "structure_is_from": "the Materials Project"}, {"formula": "Ba2GeP2", "space_group": "P2_1/c", "share_of_atoms": 0.5, "formation_energy_eV_per_atom": -1.07, "structure_is_from": "the Materials Project"}], "energy_above_that_mixture_meV_per_atom": 95}, "structure": {"cell": {"a": 7.758, "b": 4.476, "c": 8.81, "beta": 90.69}, "sites": [["Ba", "2e", 0.2428, 0.25, 0.4891], ["Ba", "2e", 0.2419, 0.25, 0.0045], ["Ge", "2e", 0.5844, 0.25, 0.2678], ["As", "2e", 0.8949, 0.25, 0.2486], ["P", "2e", 0.5461, 0.25, 0.7624]], "relaxed_in": "r²SCAN+rVV10", "before_relaxation": {"source": "a calculated one from the Alexandria database", "space_group": "P2_1/m", "cell": {"a": 7.868, "b": 4.539, "c": 8.913, "beta": 90.82}, "sites": [["Ba", "2e", 0.2433, 0.25, 0.4917], ["Ba", "2e", 0.2436, 0.25, 0.0013], ["Ge", "2e", 0.5823, 0.25, 0.2671], ["As", "2e", 0.894, 0.25, 0.2494], ["P", "2e", 0.5469, 0.25, 0.7624]]}}, "notes_on_the_results": {"notes": ["Through its 3 As and 3 P, each Ba shares faces with 2 Ba, edges with 6 Ba and 3 Ge, and corners with 12 Ba (Ba–As/P–Ba 124 to 143°) and 3 Ge. Through its 1 As and 2 P, Ge shares edges with 6 Ba, and corners with 6 Ba and 2 Ge (Ge–P–Ge 130°).", "The formation energy is relative to bcc Ba, diamond Ge, grey As and black P (measured enthalpies usually start from red P or else from white P, which lies higher).", "No moments survive from a start with parallel spins."], "on_the_method": {"known_error": "On compounds with a large volume per atom in our tests, it missed measured formation enthalpies by 0.06 eV per atom and volumes by 1.7% on average. Its competing phases and elements may have used any of our builds. Put on one zero, their energies agreed within 0.13 meV per atom in nine of ten, but about one magnetic run in fifty ended in another state."}}, "run_times": {"relaxation_and_ground_state": ["The learned potential PET-MAD, first guess at the structure, which DFT may not use (10 atoms): 9 s on 4 vCPUs (AMD EPYC).", "r²SCAN+rVV10 single point, 2 runs (10 atoms): 13 s (96 k-points, light settings) and 19 s (36 k-points, spin-polarised) on 4 vCPUs (AMD EPYC).", "r²SCAN+rVV10 single point, 2 runs (10 atoms): 8 s (96 k-points, spin-polarised, light settings) and 13 s (288 k-points) on 16 vCPUs (AMD EPYC).", "r²SCAN+rVV10 relaxation, 2 runs (10 atoms): 30 s (140 k-points, 9 steps) and 47 s (144 k-points, 14 steps) on 16 vCPUs (AMD EPYC).", "r²SCAN+rVV10 single point with band energies (10 atoms, 150 k-points, bands at 213 k-points): 16 s on 16 vCPUs (AMD EPYC).", "Together these used 33 vCPU-minutes."]}}